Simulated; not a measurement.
{"formula": "C44H24N4", "space_group": "P-1", "property": "band gap", "method": {"name": "HSE06, without phonons or spin–orbit coupling, but for the values that name the coupling", "program": "dft", "known_error": ""}, "notes": ["Coordinates of k are in the reciprocal axes of the conventional cell."], "values": {"band_gap_eV": 0.73, "gap_type": "indirect", "valence_top_at": "zone-boundary point k = (0, 0.5, 0)", "conduction_bottom_at": "zone-boundary point k = (0.5, 0.5, −0.5)", "least_direct_gap_eV": 0.86, "least_direct_gap_at": "zone-boundary point k = (0.5, −0.5, 0)", "band_gap_with_spin_orbit_eV": 0.73}, "structure": {"cell": {"a": 6.795, "b": 10.045, "c": 11.804, "alpha": 107.83, "beta": 107, "gamma": 93.82}, "sites": [["C", "2i", 0.0106, 0.0637, 0.4868], ["C", "2i", 0.0346, 0.8116, 0.6643], ["C", "2i", 0.0547, 0.3155, 0.434], ["C", "2i", 0.0576, 0.9394, 0.6403], ["C", "2i", 0.0994, 0.1951, 0.587], ["C", "2i", 0.1201, 0.3197, 0.5585], ["C", "2i", 0.1452, 0.0723, 0.7387], ["C", "2i", 0.1653, 0.1952, 0.7134], ["C", "2i", 0.2112, 0.7716, 0.0269], ["C", "2i", 0.2171, 0.0316, 0.1019], ["C", "2i", 0.2819, 0.6166, 0.3141], ["C", "2i", 0.2916, 0.656, 0.9688], ["C", "2i", 0.2928, 0.9098, 0.041], ["C", "2i", 0.2971, 0.1651, 0.1143], ["C", "2i", 0.3786, 0.7082, 0.44], ["C", "2i", 0.4088, 0.6491, 0.5368], ["C", "2i", 0.4153, 0.9141, 0.3722], ["C", "2i", 0.4392, 0.8535, 0.4693], ["C", "2i", 0.453, 0.675, 0.9222], ["C", "2i", 0.4574, 0.9304, 0.9931], ["C", "2i", 0.4626, 0.1888, 0.0672], ["C", "2i", 0.4738, 0.0556, 0.4021], ["H", "2i", 0.0719, 0.4128, 0.4135], ["H", "2i", 0.0838, 0.7551, 0.0618], ["H", "2i", 0.0889, 0.8129, 0.7609], ["H", "2i", 0.0927, 0.015, 0.1388], ["H", "2i", 0.1987, 0.0743, 0.8353], ["H", "2i", 0.1903, 0.4198, 0.6345], ["H", "2i", 0.2337, 0.2955, 0.7897], ["H", "2i", 0.2258, 0.5505, 0.9599], ["H", "2i", 0.2377, 0.2565, 0.1607], ["H", "2i", 0.3519, 0.8457, 0.2744], ["H", "2i", 0.457, 0.1009, 0.3282], ["H", "2i", 0.4845, 0.4149, 0.1238], ["N", "2i", 0.1997, 0.5455, 0.2098], ["N", "2i", 0.4366, 0.6047, 0.6189]], "relaxed_in": "r²SCAN+rVV10", "starting_structure": "a measured one from the Crystallography Open Database"}, "ground_state": {"method": "r²SCAN+rVV10", "program": "dft", "energy_above_hull_meV_per_atom": 227, "band_gap_eV": 0.31, "magnetic_order": "none"}, "notes_on_the_results": {"notes": ["Spin–orbit coupling doesn't change the gap in r²SCAN on this structure, and so is taken not to change HSE06's."]}, "run_times": {"this_property": ["HSE06 single point with band energies (72 atoms, 12 k-points, bands at 6 k-points): 24 s on 32 vCPUs (AMD EPYC).", "r²SCAN single point, 2 runs (72 atoms): 9 s (16 k-points) and 23 s (60 k-points) on 16 vCPUs (AMD EPYC).", "r²SCAN single point with band energies, 2 runs (72 atoms, 45 k-points): 20 s (bands at 51 k-points) and 48 s (bands at 151 k-points) on 16 vCPUs (AMD EPYC).", "r²SCAN+SOC single point with band energies (72 atoms, 36 k-points, with a search for the band edges over many further k-points): 42 s on 16 vCPUs (AMD EPYC).", "Together these used 51 vCPU-minutes.", "Of these, the runs added for a study of the band edges with spin–orbit coupling (methods run: r²SCAN, r²SCAN+SOC) used 38 vCPU-minutes.", "A calculation may also rest on runs that weren't added for it."]}}